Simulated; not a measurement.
{"formula": "Ca6YSe8", "space_group": "Fm-3m", "property": "electric field gradients and quadrupole couplings", "method": {"name": "r²SCAN+rVV10", "program": "dft", "known_error": "In our tests on 74 crystals, 83 quadrupole couplings of various elements lay typically 10% from the measured ones, and within 25% four times in five, though small ones can be far off."}, "notes": ["The gradients are for atoms at rest. Vzz is the tensor's principal value of largest size. A coupling is the size of eQVzz/h, for the isotope's tabulated quadrupole moment Q (Stone, IAEA, INDC(NDS)-0833, 2021). A site's number counts its element's sites in the structure's order."], "caution": "Some of these results are doubtful; see the notes after them.", "values": {"sites": {"Ca": {"Vzz_1e21_V_per_m2": -0.21, "asymmetry": 0.13, "Vzz_axis": "along ⟨110⟩", "isotope": "43Ca", "quadrupole_coupling_size_MHz": 0.203, "highest_NQR_line_MHz": 0.043}, "Y": {"Vzz_1e21_V_per_m2": 0.0}, "Se1": {"Vzz_1e21_V_per_m2": 0.0}, "Se2": {"Vzz_1e21_V_per_m2": 1.79, "asymmetry": 0.0}}}, "structure": {"cell": {"a": 11.767}, "sites": [["Ca", "24d", 0, 0.25, 0.25], ["Y", "4a", 0, 0, 0], ["Se", "8c", 0.25, 0.25, 0.25], ["Se", "24e", 0.2429, 0, 0]], "relaxed_in": "r²SCAN+rVV10", "starting_structure": "a calculated one from the Alexandria database"}, "ground_state": {"method": "r²SCAN+rVV10", "program": "dft", "energy_above_hull_meV_per_atom": 85, "magnetic_order": "none"}, "notes_on_the_results": {"notes": ["Among the atoms of Ca, Vzz lies along 6 different directions.", "At Se2, a coarser mesh of k-points may change the gradient by up to a quarter, or by 0.04 × 10²¹ V/m² where it is small.", "The remaining notes are on the crystal's structure and ground state.", "The ground state's Fermi level lies about 0.3 eV below a gap of about 2.5 eV, with 1 hole between them for every 15 atoms."]}, "run_times": {"this_property": ["r²SCAN+rVV10 single point with electric field gradients (15 atoms, 8×8×8 k-mesh): 16 s on 16 vCPUs (Intel Xeon).", "r²SCAN+rVV10 single point with electric field gradients (15 atoms, 6×6×6 k-mesh): 28 s on 4 vCPUs (Intel Xeon).", "Together these used 6.1 vCPU-minutes."]}}